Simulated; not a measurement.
{"formula": "HgGa2S4", "space_group": "I-4", "property": "an insulator's quasiparticle gap, as photoemission measures it", "method": {"name": "a repeat of G₀W₀, starting from the crystal as relaxed in r²SCAN", "program": "VASP 6.6.1", "settings": {"start": "r²SCAN"}, "as_run": ["G₀W₀ was repeated only on a coarser k-mesh and with the smaller bases, with no estimate of the repeat's own error. The corrections for finer meshes and for the largest basis are our DFT code's in both results, and are unchecked."], "by_quantity": ["band gap, least direct gap: G₀W₀ from r²SCAN"], "the_first_calculation_in_general": "One step of many-body perturbation theory corrects a starting functional's band edges for screened exchange and correlation. Excitons, phonons and spin–orbit coupling, which usually lower absorption edges, are left out. Started from r²SCAN it averaged 0.1 eV above 24 simple solids' measured gaps, and started from HSE06 0.3, scattering by 0.2. From r²SCAN, shallow filled d levels left gaps too narrow, by 1.4 eV in CuCl and 0.5 in ZnO, probably partly because our basis is incomplete. Our DFT code calculates the quasiparticle levels. Our own scripts extrapolate them in plane waves and k-points, interpolate the corrections onto the crystal's denser bands, and for heavy atoms may estimate spin–orbit coupling from its effect in r²SCAN."}, "notes": ["VASP repeated G₀W₀ from r²SCAN on the ground state's structure, with its own PAW files, on 16 k-points. VASP also repeated the runs that extrapolate the basis, up to a cutoff of 165 eV in the screening, on a coarse mesh. The corrections for finer meshes and higher cutoffs are our DFT code's."], "caution": "Some of these results are doubtful; see the notes after them.", "values": {"band_gap_by_G₀W₀_from_r²SCAN_in_eV": 3.03, "least_direct_gap_by_G₀W₀_from_r²SCAN_in_eV": 3.03, "excess_of_the_least_direct_gap_over_the_band_gap_by_G₀W₀_from_r²SCAN_in_eV": 0}, "structure": {"cell": {"a": 5.588, "c": 10.26}, "sites": [["Hg", "2a", 0, 0, 0], ["Ga", "2b", 0, 0, 0.5], ["Ga", "2c", 0, 0.5, 0.25], ["S", "8g", 0.2306, 0.2269, 0.6365]], "relaxed_in": "r²SCAN", "starting_structure": "a measured one from the Crystallography Open Database"}, "notes_on_the_results": {"notes": ["Band gap by G₀W₀: 3.03 eV with VASP's runs in place of those of our DFT code, against 2.99 from our DFT code alone.", "G₀W₀ was repeated only on a coarser k-mesh and with the smaller bases, with no estimate of the repeat's own error. The corrections for finer meshes and for the largest basis are our DFT code's in both results, and are unchecked."]}, "run_times": {"this_calculation": ["VASP, G₀W₀@r²SCAN quasiparticle energies with their ground state, 4 runs (7 atoms): from 1.8 min (4 k-points, 432 bands, 105 eV screening cutoff) to 6.2 min (16 k-points, 400 bands, 100 eV screening cutoff) on 16 vCPUs, summing to 15 min."]}}